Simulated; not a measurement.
{"formula": "Be2Br3Cl", "space_group": "Cm", "property": "spin–orbit splittings at the band edges", "method": {"name": "r²SCAN with spin–orbit coupling", "program": "dft", "known_error": "In our tests on 11 semiconductors with no atom heavier than tellurium, r²SCAN's split-off energies were typically 5% under the measured ones (in Carrier and Wei, arXiv:cond-mat/0403409), while its gaps are usually too narrow, and its spin splittings have had only one test against measurement (Sakano et al., arXiv:1205.3005)."}, "notes": ["The bands, and so the gap, were made self-consistent with spin–orbit coupling, with no atom moved.", "Coordinates of k are in the reciprocal axes of the conventional cell.", "The remaining notes are on the crystal's structure and ground state.", "The gap of a halide in r²SCAN+rVV10 is typically 25 to 35% too narrow, by our tests."], "values": {"r²SCAN_gap_without_the_coupling_eV": 6.11, "r²SCAN_gap_with_the_coupling_eV": 6.08, "valence_top_at": "near k = (0.25, 0, 0.42)", "conduction_bottom_at": "Γ", "valence_spin_splitting_meV": 26, "conduction_spin_splitting_meV": 0, "conduction_spin_splitting_coefficient_α_eV_Å": "under 0.05"}, "structure": {"cell": {"a": 11.634, "b": 5.437, "c": 5.425, "beta": 117.94}, "sites": [["Be", "4b", 0, 0.2458, 0], ["Br", "2a", 0.1181, 0, 0.8902], ["Br", "2a", 0.3806, 0, 0.6641], ["Br", "2a", 0.6165, 0, 0.3391], ["Cl", "2a", 0.8956, 0, 0.0946]], "relaxed_in": "r²SCAN+rVV10", "starting_structure": "a calculated one from the Open Quantum Materials Database"}, "ground_state": {"method": "r²SCAN+rVV10", "program": "dft", "energy_above_hull_meV_per_atom": 7, "magnetic_order": "none"}, "notes_on_the_results": {"notes": ["Without the coupling, neither edge is a threefold level that lies clear of the other bands, so no split-off energy is given.", "Spins at the valence edge: the band's two branches lie 26 meV apart. The edge lies 0.140 Å⁻¹ from the zone-boundary point k = (0, 0, 0.5), where time reversal makes them meet, and 17 meV higher than the band there. The mean of the two branches is higher at the edge too, and without the coupling the edge already lies 0.10 Å⁻¹ from that point. So it has been moved by something besides the splitting, and no linear coefficient describes it. Close to that point the band's branches part by 2αk, with α of 0.12 eV Å along [1 0 −2], 0.07 along [0 1 0], and next to nothing at right angles to both, which doesn't count as the edge's.", "Spins at the conduction edge: the band's two branches lie within 1 meV of each other. Near Γ they have no splitting that is linear in k, or one with a coefficient under 0.05 eV Å. The fit gives about 0.009, which is too small to be resolved here."]}, "run_times": {"this_property": ["r²SCAN single point, 2 runs (6 atoms): 5 s (60 k-points) and 13 s (245 k-points) on 4 vCPUs.", "r²SCAN single point with band energies, 3 runs (6 atoms, 60 k-points): from 8 s (bands at 11 k-points) to 18 s (bands at 116 k-points) on 4 vCPUs (AMD EPYC), summing to 35 s.", "r²SCAN+SOC single point with band energies (6 atoms, 60 k-points, with a search for the band edges over many further k-points): 13 s on 16 vCPUs (AMD EPYC).", "Together these used 7.0 vCPU-minutes."]}}